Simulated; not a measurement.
{"formula": "Rb2Sc2PaS6", "space_group": "C2/m", "property": "magnetic ground state among collinear orders", "method": {"name": "r²SCAN+rVV10", "program": "dft", "known_error": "On compounds of Ce, Yb and the actinides in our tests, it told rightly whether a magnet has a net moment or is an antiferromagnet in 29 of 41, and gave moments to 30 of 43 that have no magnetic order. Its competing phases and elements may have used any of our builds. Put on one zero, their energies agreed within 0.13 meV per atom in nine of ten, but about one magnetic run in fifty ended in another state."}, "notes": ["The moments are spins alone, and a site's is that within a sphere whose radius is about 0.4 of its atom's shortest bond.", "The values with spin–orbit coupling rest on a further run, with no atom moved and the spins started along c. All the others leave it out.", "Few compounds of Pa have been made, so a missing competing phase is likelier than usual.", "A partly filled 5f shell has several states in r²SCAN, and a calculation can end in one that is up to 0.1 eV per atom above the lowest, with another gap and another ranking of the magnetic orders.", "The moments on protactinium are the spins alone, without the orbital moment, which opposes the spin and is usually as large or larger. The real moments on protactinium, and their order, may be quite different, or they may vanish.", "r²SCAN puts the filled 5f levels of protactinium too high and the empty ones too low, so the real gap may be much wider than r²SCAN's.", "The ground state's two gaps alone don't show whether spin–orbit coupling has inverted the bands.", "With spin–orbit coupling a gap in r²SCAN+rVV10 is usually too narrow, unless the bands are inverted, so it needn't be nearer the real one than the gap without."], "caution": "Some of these results are doubtful; see the notes after them.", "values": {"magnetic_order": "ferromagnetic", "kind_of_order_is_decided_in_this_method": false, "net_moment_μB_per_formula_unit": 1.0, "magnetisation_T": 0.039, "site_moments_μB": {"Pa": 0.87}, "with_spin_orbit": {"sizes_of_spin_moments_μB": {"Pa": 0.78}, "net_spin_moment_μB_per_formula_unit": 0.93}, "without_it_on_the_same_k_points": {"sizes_of_spin_moments_μB": {"Pa": 0.87}, "net_spin_moment_μB_per_formula_unit": 1.0}, "list_of_orders": [{"order": "parallel spins", "energy_meV_per_magnetic_atom": 0}, {"order": "spins opposed in none of the Pa–Pa pairs at 6.67 Å, none at 6.70 Å and all at 8.06 Å", "energy_meV_per_magnetic_atom": 0.0}, {"order": "spins opposed in all of the Pa–Pa pairs at 6.67 Å, half at 6.70 Å and all at 8.06 Å", "energy_meV_per_magnetic_atom": 5.3}, {"order": "spins opposed in all of the Pa–Pa pairs at 6.67 Å, half at 6.70 Å and none at 8.06 Å", "energy_meV_per_magnetic_atom": 5.3}]}, "structure": {"cell": {"a": 6.672, "b": 11.631, "c": 8.059, "beta": 105.94}, "sites": [["Rb", "4g", 0, 0.1656, 0], ["Sc", "4h", 0, 0.3334, 0.5], ["Pa", "2c", 0, 0, 0.5], ["S", "4i", 0.2853, 0, 0.315], ["S", "8j", 0.2329, 0.1729, 0.6841]], "relaxed_in": "r²SCAN+rVV10", "starting_structure": "a calculated one from the Alexandria database"}, "ground_state": {"method": "r²SCAN+rVV10", "program": "dft", "energy_above_hull_meV_per_atom": 10}, "notes_on_the_results": {"notes": ["By their coarse meshes of k-points, the list's energies can be several meV off.", "The magnetic order is undecided, since the lowest states are too close to rank with confidence. One of them has opposed spins and no net moment, and the values are for another.", "This is the lowest state found from eight collinear starts. The list's distances and energies, per Pa, are from rougher runs with fewer k-points, on the structure relaxed from parallel spins. With the full k-points, and relaxed only where that promised a gain, the best other state lies within 0.1 meV per Pa of it. The list leaves out further states, from +5.3 up."]}}